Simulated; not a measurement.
{"formula": "Ca2Ni2Au", "space_group": "Immm", "property": "relaxed structure and formation energy", "method": {"name": "r²SCAN", "program": "our DFT code", "known_error": "On alloys and other crystals with few anions or none in our tests, it missed measured formation enthalpies by 0.05 eV per atom and volumes by 1.5% on average. Its competing phases and elements may have used any of our builds. Put on one zero, their energies agreed within 0.13 meV per atom in nine of ten, but about one magnetic run in fifty ended in another state."}, "notes": ["A learned potential took the relaxation's first steps, and DFT finished it. No distortion of lower symmetry was looked for, except any that an order of spins or orbitals brings, so the crystal may be unstable against one.", "The values with spin–orbit coupling rest on a further run, with no atom moved. All the others leave it out. In our tests on six compounds, our DFT code and VASP differed by 0.01 eV per atom on average in the coupling's effect on the formation energy.", "The hull is built from a list of measured and predicted phases of these elements, in the same method. Most of those were relaxed by a learned potential and then loosely by DFT, which in a few left the potential's cell as it was.", "In our tests the cohesive energies of 22 transition metals missed by 0.4 eV per atom on average, and a compound carries its elements' errors in proportion.", "The states at the Fermi level are averaged over about 0.1 eV.", "The formation energy is relative to fcc Ca, ferromagnetic fcc Ni and fcc Au.", "Our list of phases has no other structure of this formula, so none was compared."], "values": {"formation_energy_eV_per_atom": -0.34, "energy_above_hull_meV_per_atom": 85, "cohesive_energy_eV_per_atom": 3.72, "band_gap_eV": 0.0, "states_at_fermi_level_per_eV_per_atom": 0.45, "unenhanced_sommerfeld_coefficient_mJ_per_K2_per_mol_of_atoms": 1.07, "density_g_per_cm3": 6.82, "volume_Å3_per_atom": 19.22, "magnetic_order": "none", "formation_energy_with_spin_orbit_eV_per_atom": -0.351, "band_gap_with_spin_orbit_eV": 0.0, "states_at_fermi_level_with_spin_orbit_per_eV_per_atom": 0.47, "dimensions_of_bonding": 3, "is_polar": false, "nearest_neighbours_Å": {"Ni–Ni": 2.37, "Ni–Au": 2.59, "Ca–Ni": 2.92}, "neighbours": {"Ca": "6 Ni (2 at 2.92 and 4 at 3.01 Å), 4 Au (2 at 3.10 and 2 at 3.36 Å) and 5 Ca (1 at 3.43 and 4 at 3.48 Å)", "Ni": "2 Ni at 2.37 and 2.80 Å, 2 Au at 2.59 Å and 6 Ca (2 at 2.92 and 4 at 3.01 Å)", "Au": "4 Ni at 2.59 Å and 8 Ca (4 at 3.10 and 4 at 3.36 Å) [icosahedron]"}, "lowest_mixture_of_other_formulas": [{"formula": "CaNi3", "space_group": "R-3m", "share_of_atoms": 0.533, "formation_energy_eV_per_atom": -0.115, "structure_is_from": "the Materials Project"}, {"formula": "Ca5Au4", "space_group": "P2_1/c", "share_of_atoms": 0.3, "formation_energy_eV_per_atom": -0.795, "structure_is_from": "the Materials Project"}, {"formula": "Ca3Au2", "space_group": "R-3", "share_of_atoms": 0.167, "formation_energy_eV_per_atom": -0.747, "structure_is_by_analogy": true}], "energy_above_that_mixture_meV_per_atom": 85}, "structure": {"cell": {"a": 4.344, "b": 5.174, "c": 8.551}, "sites": [["Ca", "4i", 0, 0, 0.2996], ["Ni", "4g", 0, 0.271, 0], ["Au", "2b", 0, 0.5, 0.5]], "relaxed_in": "r²SCAN", "before_relaxation": {"source": "a guess, made by putting other elements into a known structure and scaling its cell", "space_group": "Immm", "cell": {"a": 4.274, "b": 5.153, "c": 8.789}, "sites": [["Ca", "4i", 0, 0, 0.304], ["Ni", "4g", 0, 0.2555, 0], ["Au", "2b", 0, 0.5, 0.5]]}}, "notes_on_the_results": {"notes": ["No lower state came from starting with parallel or opposed spins."]}, "run_times": {"relaxation_and_ground_state": ["The learned potential PET-OMat, first guess at the structure, which DFT may not use (5 atoms): 8 s on 4 vCPUs (AMD EPYC).", "Our DFT code, r²SCAN single point, 9 runs: from 7 s (5 atoms, 320 k-points, light settings) to 26 s (10 atoms, 160 k-points, spin-polarised, light settings) on 4 vCPUs (AMD EPYC), summing to 1.9 min.", "Our DFT code, r²SCAN single point, 3 runs (10 atoms, 192 k-points, spin-polarised, light settings): 9 to 20 s each on 16 vCPUs (AMD EPYC), summing to 41 s.", "Our DFT code, r²SCAN relaxation (5 atoms, 432 k-points, 6 steps): 17 s on 4 vCPUs (AMD EPYC).", "Our DFT code, r²SCAN single point with band energies (5 atoms, 576 k-points, bands at 348 k-points): 18 s on 4 vCPUs (AMD EPYC).", "Our DFT code, r²SCAN single point with density of states (5 atoms, 245 k-points, 1,960-point k-mesh for the density of states): 15 s on 4 vCPUs (AMD EPYC).", "Our DFT code, r²SCAN+SOC single point with density of states (5 atoms, 245 k-points, 1,960-point k-mesh for the density of states): 21 s on 16 vCPUs (AMD EPYC).", "Together these used 28 vCPU-minutes."]}}